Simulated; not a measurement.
{"formula": "VMnIrGa", "space_group": "I-4m2", "property": "magnetic ground state among collinear orders", "method": {"name": "r²SCAN", "program": "dft", "known_error": "On metals of V to Ni other than oxides and halides in our tests, it told rightly whether a magnet has a net moment or is an antiferromagnet in 82 of 96, made strong magnets' net moments 14% too large on average, and gave moments to 13 of 22 that have no magnetic order. Its competing phases and elements may have used any of our builds. Put on one zero, their energies agreed within 0.13 meV per atom in nine of ten, but about one magnetic run in fifty ended in another state."}, "notes": ["The moments are spins alone, and a site's is that within a sphere whose radius is about 0.4 of its atom's shortest bond.", "The values with spin–orbit coupling rest on a further run, with no atom moved and the spins started along c. All the others leave it out.", "Moments that are too large can reverse the polarisation's sign, as they do in iron.", "In our tests r²SCAN made most magnetic metals' net moments too large, a few by over half. A weak moment can be several times too large, and even a large one may not be real."], "caution": "Some of these results are doubtful; see the notes after them.", "structure": {"cell": {"a": 3.843, "c": 7.437}, "sites": [["V", "2a", 0, 0, 0], ["Mn", "2c", 0, 0.5, 0.25], ["Ir", "2d", 0, 0.5, 0.75], ["Ga", "2b", 0, 0, 0.5]], "relaxed_in": "r²SCAN", "starting_structure": "a calculated one from the Open Quantum Materials Database"}, "values": {"magnetic_order": "ferrimagnetic", "kind_of_order_is_decided_in_this_method": true, "net_moment_μB_per_formula_unit": 1.81, "magnetisation_T": 0.38, "site_moments_μB": {"V": -1.46, "Mn": 3.25, "Ir": 0.18, "Ga": -0.04}, "spin_polarisation_at_fermi_level_percent": -53, "with_spin_orbit": {"sizes_of_spin_moments_μB": {"V": 1.45, "Mn": 3.24, "Ir": 0.17}, "net_spin_moment_μB_per_formula_unit": 1.8}, "without_it_on_the_same_k_points": {"sizes_of_spin_moments_μB": {"V": 1.46, "Mn": 3.25, "Ir": 0.18}, "net_spin_moment_μB_per_formula_unit": 1.81}, "list_of_orders": [{"order": "spins opposed in half of the Mn–V pairs at 2.61 Å, 2/3 of the V–V pairs at 4.27 Å and 2/3 of the Mn–Mn pairs at 4.27 Å (0.2 μB on V)", "energy_meV_per_magnetic_atom": -18.9}, {"order": "spins opposed in 2/3 of the Mn–Mn pairs at 4.27 Å (no moment on V)", "energy_meV_per_magnetic_atom": -18.8}, {"order": "spins opposed in 3/4 of the Mn–V pairs at 2.61 Å, none of the V–V pairs at 4.27 Å and half of the Mn–Mn pairs at 4.27 Å (0.5 μB on V)", "energy_meV_per_magnetic_atom": -6.0}, {"order": "the ground state's order (spins opposed in all of the Mn–V pairs at 2.61 Å, none of the V–V pairs at 4.27 Å and none of the Mn–Mn pairs at 4.27 Å)", "energy_meV_per_magnetic_atom": 0}]}, "ground_state": {"method": "r²SCAN", "program": "dft", "energy_above_hull_meV_per_atom": 40}, "notes_on_the_results": {"notes": ["By their coarse meshes of k-points, the list's energies can be several meV off.", "The polarisation is averaged over about 0.1 eV, and is negative since it favours the minority spin.", "The crystal's relaxation began in space group F-43m with 4 atoms in the primitive cell, and didn't keep that symmetry.", "Spins are opposed in all of the Mn–V pairs at 2.67 Å and in none of the Mn–Mn pairs at 3.84 Å.", "This is the lowest state found from nine collinear starts. The list's distances and energies, per V or Mn atom, are from rougher runs with fewer k-points, on the structure to which parallel spins first relaxed. With the two compared states relaxed and with the full k-points, the lowest of them no longer lies lower. Some spins of a parallel start turned over by themselves, so there is no relaxed parallel state to compare with. The list leaves out further states, from +8.5 up.", "The state that parallel spins led to gains 89 meV per V or Mn atom by a distortion that changes the crystal's symmetry, to which an opposed order led."]}}